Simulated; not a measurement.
{"formula": "BAs", "space_group": "F-43m", "property": "the thermal expansion, the Grüneisen parameter, and the volume and bulk modulus when warm", "method": {"name": "quasi-harmonic phonons, starting from the crystal as relaxed in r²SCAN", "program": "The DFT code; the learned potential PET-OMAD; the learned potential PET-MAD; the learned potential PET-OMat", "settings": {"functional": "r2SCAN", "axes": false}, "run_in": "r²SCAN", "by_quantity": ["bulk modulus: r²SCAN, Reuss's bound at 300 K", "Grüneisen parameter, linear thermal expansion: r²SCAN, quasi-harmonic to first order, at 300 K", "heat capacity: r²SCAN, quasi-harmonic to first order, at constant pressure, with the electrons' part, if any, at 300 K", "mean linear thermal expansion: r²SCAN, quasi-harmonic to first order"], "in_general": "Phonons at a few wavevectors are calculated with the crystal pulled and pushed, after relaxing it in the chosen functional. Grüneisen's relation gives the expansion, at the volume of 0 K. Further anharmonicity and magnetic disorder are left out. For 50 simple crystals at 300 K, PBEsol and r²SCAN were typically 5–10% off measurement, and one time in ten a quarter off (Adachi, 2009; Corruccini and Gniewek, 1961; others). The DFT code gives the forces and stresses. Our own scripts take the compliance and the phonons by finite differences, and sum over the modes. Learned potentials, on structures that they relaxed, usually guide the choice of wavevectors and swelling.", "caveats": ["Learned potentials only chose its wavevectors and screened its stability.", "This first-order formula was chosen here over the full quasi-harmonic one because it matched measured expansions better, and this crystal may have been among those compared."]}, "caution": "Some of these results are doubtful; see the notes after them.", "structure": {"cell": {"a": 4.784}, "sites": [["B", "4a", 0, 0, 0], ["As", "4c", 0.25, 0.25, 0.25]], "relaxed_in": "r²SCAN", "starting_structure": "a measured one from the Crystallography Open Database"}, "values": {"mean_linear_thermal_expansion_at_300_K_by_r²SCAN_in_10⁻⁶/K": 4.3, "mean_linear_thermal_expansion_from_300_to_1000_K_by_r²SCAN_in_10⁻⁶/K": 6.0, "mean_Grüneisen_parameter_at_300_K_by_r²SCAN": 0.85, "thermal_pressure_coefficient_at_300_K_by_r²SCAN_in_MPa/K": 1.75, "Reuss_bulk_modulus_at_300_K_by_r²SCAN_in_GPa": "136.6 (and 141.0 at 0 K without vibrations)", "heat_capacity_at_constant_pressure_at_300_K_by_r²SCAN_in_J/(K·mol_of_atoms)": 17.2, "volume_at_300_K_with_vibrations_by_r²SCAN_in_Å³_per_atom": "13.82 (and 13.69 without them)", "mean_linear_thermal_expansion_at_300_K_in_the_full_quasi-harmonic_approximation_by_r²SCAN_in_10⁻⁶/K": 4.3, "share_of_the_positive_part_of_the_expansion_at_300_K_that_modes_with_a_negative_Grüneisen_parameter_cancel_by_r²SCAN_in_%": 0}, "notes_on_the_results": {"notes": ["Thermal expansion, quasi-harmonic to first order, in the DFT code with r²SCAN. The phonons are frozen waves at 5 special wavevectors, in supercells of up to 8 atoms, with the crystal pulled and pushed by up to 0.8%. The wavevectors were chosen by the learned potentials PET-OMAD and PET-MAD, which give 4.1 and 5.3 × 10⁻⁶/K for the mean coefficient, on structures that the potentials relaxed and DFT didn't. In our tests such a set typically missed a denser one's mean coefficient by 1%, and one time in ten by 4%.", "At 300 K the mean linear coefficient is 4.3 × 10⁻⁶/K. The mean coefficient is 1.0 at 100 K, 2.8 at 200 K, 5.2 at 400 K, 5.7 at 500 K, 6.3 at 700 K, 6.6 at 1000 K and 6.8 at 1300 K, and averages 6.0 from 300 to 1000 K. The modes and the stiffness are kept as at 0 K, so a real crystal's coefficient usually rises further when hot.", "At 300 K the coefficient is the mean Grüneisen parameter, 0.85, times the heat capacity, 2.07 J/(K cm³), over three times the bulk modulus, 137.4 GPa by Reuss's bound, all at the volume that zero-point motion gives at 0 K. The first two multiply to the thermal pressure coefficient, by which the pressure rises at fixed volume: 1.75 MPa/K. The full quasi-harmonic approximation, which lets the crystal soften as it swells and here, as a simplification, takes each frequency as a straight line in the strain, gives 4.3 × 10⁻⁶/K, and in insulators tends to overshoot.", "The lower half of the modes, at 214 cm⁻¹ on average and with 94% of their kinetic energy on As, have a Grüneisen parameter of 0.63, and add 2.1 × 10⁻⁶/K to the mean coefficient. For the upper half (660 cm⁻¹, 94% on B) those are 1.27 and 2.1. In our test, a finer set of wavevectors typically moved such a parameter by under 0.1, but by up to 0.4, and a frequency by up to 6%. No mode at these wavevectors has a negative Grüneisen parameter.", "Zero-point motion changes the static crystal's volume by +0.77%, and warming to 300 K by a further +0.17%, which makes 13.82 Å³ per atom. That takes the bulk modulus from the static crystal's 141.0 GPa to 136.6. The heat capacity at 300 K is 17.2 J/(K·mol of atoms) at constant volume, and 17.2 at constant pressure.", "The calculated modes' frequencies follow, in cm⁻¹ at the volume of 0 K, with each one's Grüneisen parameter under an even pressure in brackets. At q = (1/4, 1/4, 1/4), which stands for 12.5% of the zone: 2 × 115 (0.25), 221 (1.19), 2 × 672 (1.13), 698 (1.09). At q = (1/2, 0, 0), which stands for 12.5% of the zone: 2 × 154 (0.49), 230 (1.03), 2 × 647 (1.26), 712 (1.05). At q = (3/4, 1/4, 1/4), which stands for 37.5% of the zone: 181 (0.20), 228 (0.68), 284 (0.97), 627 (1.34), 634 (1.35), 704 (1.23). At q = (1/2, 1/2, 0), which stands for 25.0% of the zone: 168 (0.23), 223 (0.81), 259 (0.99), 638 (1.24), 646 (1.26), 693 (1.30). At W, which stands for 12.5% of the zone: 229 (0.53), 263 (0.52), 264 (1.09), 616 (1.28), 620 (1.49), 697 (1.36). Here q is in the reciprocal axes of the conventional cell.", "In DFT the crystal is stable at the wavevectors that were calculated, near the volume that zero-point motion gives it, and hasn't been tested elsewhere. It is stable throughout the zone in the learned potentials PET-OMAD, PET-MAD and PET-OMat, on structures that the potentials relaxed and DFT didn't. Left out are defects, melting and other changes of phase, and any anharmonicity beyond the modes' shift with strain."], "on_the_method": {"caveats": ["The wavevectors were chosen by the learned potentials PET-OMAD and PET-MAD, which give 4.1 and 5.3 × 10⁻⁶/K for the mean coefficient, on structures that the potentials relaxed and DFT didn't. In our tests such a set typically missed a denser one's mean coefficient by 1%, and one time in ten by 4%.", "For the upper half (660 cm⁻¹, 94% on B) those are 1.27 and 2.1. In our test, a finer set of wavevectors typically moved such a parameter by under 0.1, but by up to 0.4, and a frequency by up to 6%."]}}, "run_times": {"this_calculation": ["The learned potential PET-OMAD, relaxation, and quasi-harmonic phonons in supercells (2-atom unit cell): 34 s on 4 vCPUs (AMD EPYC).", "The learned potential PET-MAD, relaxation, and quasi-harmonic phonons in supercells (2-atom unit cell): 33 s on 4 vCPUs (AMD EPYC).", "The learned potential PET-OMat, relaxation, and quasi-harmonic phonons in supercells (2-atom unit cell): 29 s on 4 vCPUs (AMD EPYC).", "r²SCAN single point, 26 runs: from 2 s (2 atoms, 9×9×9 k-mesh) to 30 s (8 atoms, 216 k-points) on 4 vCPUs (Intel Xeon), summing to 8.6 min.", "Together these used 41 vCPU-minutes."]}}